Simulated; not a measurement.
{"formula": "Ag3Ru(NH3)6(CN)6·2H2O", "space_group": "P-1", "property": "band gap", "method": {"name": "HSE06, without phonons or spin–orbit coupling", "program": "dft", "known_error": "In our one test on a magnet of a 4d or 5d metal HSE06's gap was about 2 eV wider than the measured one, and in 44 magnetic insulators of 3d metals it missed by 0.7 eV on average."}, "notes": ["An atomic sphere holds only a third to three quarters of a 4d or 5d ion's spin.", "Coordinates of k are in the reciprocal axes of the conventional cell.", "The remaining notes are on the crystal's structure and ground state.", "r²SCAN+rVV10 can choose the wrong magnetic order, or give one to a crystal that really has none."], "caution": "The crystal's structure or ground state is in some doubt; see the notes after the results.", "structure": {"cell": {"a": 6.967, "b": 7.892, "c": 8.874, "alpha": 88.73, "beta": 89.77, "gamma": 74.03}, "sites": [["Ag", "1a", 0, 0, 0], ["Ag", "2i", 0.439, 0.7999, 0.9683], ["Ru", "1g", 0, 0.5, 0.5], ["C", "2i", 0.0908, 0.2119, 0.0647], ["C", "2i", 0.3829, 0.9396, 0.7681], ["C", "2i", 0.4678, 0.6614, 0.1688], ["O", "2i", 0.1781, 0.9691, 0.3755], ["N", "2i", 0.0226, 0.3595, 0.7081], ["N", "2i", 0.1526, 0.3258, 0.1057], ["N", "2i", 0.1397, 0.6798, 0.5917], ["N", "2i", 0.2819, 0.3427, 0.4354], ["N", "2i", 0.3501, 0.0155, 0.653], ["N", "2i", 0.4883, 0.5852, 0.284], ["H", "2i", 0.051, 0.5588, 0.2091], ["H", "2i", 0.0463, 0.7719, 0.6572], ["H", "2i", 0.0357, 0.7455, 0.2957], ["H", "2i", 0.1665, 0.3107, 0.7438], ["H", "2i", 0.1866, 0.7513, 0.509], ["H", "2i", 0.2688, 0.2884, 0.3336], ["H", "2i", 0.237, 0.995, 0.4695], ["H", "2i", 0.2611, 0.616, 0.6554], ["H", "2i", 0.2906, 0.9367, 0.3077], ["H", "2i", 0.3431, 0.2418, 0.5095], ["H", "2i", 0.3801, 0.416, 0.4167]], "relaxed_in": "r²SCAN+rVV10", "starting_structure": "a calculated one from the Materials Cloud three-dimensional crystals database, as copied in the data set Massive Atomic Diversity"}, "values": {"band_gap_eV": 2.37, "gap_type": "direct", "valence_top_at": "zone-boundary point k = (0, 0.5, 0)", "conduction_bottom_at": "zone-boundary point k = (0, 0.5, 0)", "least_direct_gap_eV": 2.37, "sizes_of_the_largest_moments_within_atomic_spheres_μB": {"Ru": 0.72}}, "ground_state": {"method": "r²SCAN+rVV10", "program": "dft", "energy_above_hull_meV_per_atom": 163, "band_gap_eV": 0.99, "magnetic_order": "ferromagnetic", "kind_of_order_is_decided_in_this_method": false}, "notes_on_the_results": {"notes": ["Both edges belong to the minority spin.", "The remaining notes are on the crystal's structure and ground state.", "The crystal's relaxation moved far from the starting structure.", "The magnetic order is undecided, since the lowest states are too close to rank with confidence.", "The ground state leaves out spin–orbit coupling, which is strong on Ru, and can change or remove the moments, and with them the order and any gap."]}, "run_times": {"this_property": ["HSE06 single point with band energies (46 atoms, 18 k-points, bands at 7 k-points, spin-polarised): 58 s on 16 vCPUs (AMD EPYC)."]}}